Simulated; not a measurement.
{"subject": "A step of wet etching: the Si–O bond of SiF₃–OSO₂OH, attacked in water by water, with 3 further water molecules", "context": "The cluster is a free molecule that stands for one site of SiO₂ in sulfuric acid, with no lattice to hold it. The etchant is met in rinses and every aqueous bath. Clusters and etchants are crossed systematically, so this needn't be a workable etch, and one step's rate isn't a film's etch rate.", "cluster_smiles": "O=S(=O)(O)[O:2][Si:1](F)(F)F", "etchant_smiles": "[OH2:3]", "numbered_atoms": "1 is the centre, 2 leaves it, and 3 or an atom like it attacks. Protons on N, O, S and halogens are free to move, so the names are of the starting forms.", "total_charge": 0, "method": {"search": "A learned potential (OrbMol-v2), with a correction for the solvent that we fitted to DFT, searched at random for the complexes, intermediates and saddles, with protons passing directly or by way of the other molecules. It kept only paths on which the named etchant breaks the named bond, though a water may bind the centre too, and which leave the cluster's other bonds whole. So an attack by another of the molecules, on another bond or on a capping group may be faster. Most of that search ran on a quicker network that we taught to copy the potential, which then refined the lowest. All structures are closed shells, so no path by way of radicals, or of the solid's own electrons and holes, was searched.", "structures_and_vibrations": "B3LYP-D4 in PySCF, in a C-PCM continuum of water with SMD's radii (but at least 2 Å for metals), then converged the lowest candidates, followed each saddle downhill to both its ends by relaxations in short steps, and gave the vibrations, by differences of its forces. Its basis is def2-SVP on H to F, and def2-TZVP on heavier atoms without the main groups' f functions, with diffuse functions on N, chalcogens and halogens. Every structure, vibration and energy here is from DFT or beyond. ", "energies": "Final energies are single points by PySCF, in the def2-TZVPD basis with density fitting, in SMD's continuum of water at 25 °C, with SMD18's radii for Br and I and at least 2 Å for each metal. Elements past Kr have def2's scalar-relativistic core potentials, and there is no other relativity, no spin–orbit coupling and no counterpoise correction. The second continuum is C-PCM, with 1.2 times the van der Waals radii (1.32 Å for H, and at least 2.4 Å for metals) and no surface tensions. The values in a vacuum are on the same structures. There most ions with two or more negative charges don't bind their last electrons, which only the basis holds in. CCSD(T) is a composite estimate of its basis limit in a vacuum, with ωB97M-V's solvation energy added: Hartree–Fock in quadruple zeta, MP2's correlation extrapolated from triple and quadruple zeta (both by PySCF), and Psi4's DLPNO-CCSD(T) less its local MP2 in triple zeta, with its normal cut-offs, but for a tight one on pairs and looser ones on triples. The bases are jun-cc-pV(n+d)Z for H, B to F and Al to Cl, cc-pwCVnZ for the d block, and aug-cc-pwCVnZ less its highest diffuse shell for the heavier p block, with core potentials from Cu on. The d block's outer cores and the heavier p block's d shells are correlated, and other cores are frozen. On 14 small reactions of ours, the local approximation was 0.014 eV (0.6% of their mean size) from canonical CCSD(T) on average, and at most 0.04 eV (3%), and bound every complex a little too weakly.", "charges_and_bond_orders": "Charges, Wiberg's bond orders (both in intrinsic atomic orbitals) and frontier levels are ωB97M-V's in SMD. Atoms are numbered by their lines in that point's own structure, and angles are in degrees.", "free_energies": "A free energy adds to each method's energy the zero-point and thermal terms of a rigid rotor and harmonic oscillator, with Grimme's free-rotor entropy for soft modes, at 1 mol/L. Each state is the lowest arrangement that was found for it, with no symmetry number or entropy of conformers, so values are for one bond. Changes of conformer and of hydrogen bonds, the moves of protons away from an intermediate's centre or within the reactants' and products' complexes, and a metal's uptake of water are all taken to be fast.", "barriers_and_rates": "The barrier is the largest rise in free energy along the path, from the separate reactants, their complex, or any intermediate that is reached before that rise's top. B3LYP-D4, with estimated thermal terms, judges which minima off the path are so reached. But where such a minimum seemed deep enough to raise the barrier, and its way in lay within about 30 kJ/mol of that top, ωB97M-V at 25 °C settles it for all methods. Every method's barrier is along the path that is lowest by ωB97M-V, which needn't be its own lowest. Rates are Eyring's, with no tunnelling or recrossing. The continuum is that of pure water at 25 °C at every temperature, which is a rough stand-in for a hot or concentrated bath, and its own entropy is counted in the energy. Bringing molecules together costs a gas's entropy here, so a barrier from the separate reactants probably grows too fast with temperature, by roughly 15 kJ/mol in 100 K, and these rates give no reliable activation energy."}, "known_errors": "These calculations missed their check against measurements, in every method. On 31 measured rates of molecules in water, ωB97M-V's barriers are 13 kJ/mol (17%) off on average, which is over a hundredfold in rate. It orders 49 of 53 clearly different pairs of molecules' rates rightly, but its differences are about as far off as the measured ones are large. Against 19 etch rates of Si, Ge and their compounds, each taken as one site's barrier, it's 27 kJ/mol (30%) off, and orders only 16 of 21 clear pairs rightly, so it doesn't predict selectivities. Its 22 activation energies are 30 kJ/mol (51%) too low on average. No molecule tested an oxidation, fluoride's attack on Si, or any bond of Si or Ge but Si–O, and nothing tested HfO₂, ZrO₂, a low-k film or any III–V compound but AlN. For Si–O bonds, ωB97M-V's barriers are 13 kJ/mol (19%) too high on average for four methylsiloxanes with H₃O⁺ and OH⁻, but 30 (30%) too low against six etch rates of silica. In our own tests, three new searches in place of the one, with an earlier and less thorough way of following them up, moved 102 barriers by 4 kJ/mol (6%) on average, 13 of them by over 10, and by at most 26. Converging and vibrating the structures again in a triple-zeta basis on every atom moved 21 smaller cases' barriers by 1.2 kJ/mol (1.4%) on average, and by at most 4. The forces leave out the grid's response. Adding it, on a finer grid, moved 34 structures' free energies by 0.3 kJ/mol on average (0.4% of a typical barrier), and by at most 3.", "separate_reactants": {"about": "The zero of every level is the cluster alone at 1 mol/L, and the etchant together with its waters at 13.8 mol/L, which is pure water's 55.3 shared among such clusters, each in the continuum.", "cluster": {"centre": "Si6", "centre's_charge": 2.18, "centre's_neighbours": [{"atoms": "Si6–O5", "group": "O(S), which leaves", "length_ang": 1.633, "bond_order": 0.69, "charge": -0.94, "hydrogen_bonds_accepted": 0}, {"atoms": "Si6–F7", "group": "F", "length_ang": 1.571, "bond_order": 0.69, "charge": -0.55, "hydrogen_bonds_accepted": 0, "angle_from_the_leaving_atom": 111}, {"atoms": "Si6–F8", "group": "F", "length_ang": 1.572, "bond_order": 0.69, "charge": -0.55, "hydrogen_bonds_accepted": 0, "angle_from_the_leaving_atom": 111}, {"atoms": "Si6–F9", "group": "F", "length_ang": 1.569, "bond_order": 0.69, "charge": -0.55, "hydrogen_bonds_accepted": 0, "angle_from_the_leaving_atom": 107}], "highest_filled_eV": -12.368, "lowest_empty_eV": 0.474}, "etchant_with_its_waters": {"molecules": "4 H₂O", "highest_filled_eV": -11.552}}, "mechanism": "associative: the centre takes a new group, and the bond breaks afterwards", "lowest_path_found": [{"point": "the reactants' complex", "molecules": "SiSO₄F₃⁻ + H₃O⁺ + 3 H₂O", "free_energy_at_25_C_kJ_per_mol": {"ωB97M-V": -54.0, "PBE0-D3(BJ)": -59.1, "r²SCAN-D4": -62.5, "LC-ωPBE-D3(BJ)": -55.1, "ωB97M-V in C-PCM": -39.1}, "energy_without_thermal_terms_by_ωB97M-V_kJ_per_mol": -106.3, "centre": "Si6", "centre's_charge": 2.12, "centre's_neighbours": [{"atoms": "Si6–O5", "group": "O(S), which leaves", "length_ang": 1.613, "bond_order": 0.75, "charge": -0.96, "hydrogen_bonds_accepted": 0}, {"atoms": "Si6–F7", "group": "F", "length_ang": 1.579, "bond_order": 0.67, "charge": -0.56, "hydrogen_bonds_accepted": 0, "angle_from_the_leaving_atom": 115}, {"atoms": "Si6–F8", "group": "F", "length_ang": 1.578, "bond_order": 0.67, "charge": -0.56, "hydrogen_bonds_accepted": 0, "angle_from_the_leaving_atom": 111}, {"atoms": "Si6–F9", "group": "F", "length_ang": 1.59, "bond_order": 0.66, "charge": -0.57, "hydrogen_bonds_accepted": 0, "angle_from_the_leaving_atom": 109}]}, {"point": "saddle 1", "what": "Between the two ends of its descents, Si6–O11 forms.", "unstable_mode_per_cm": "39i", "that_mode_mostly_changes": ["Si6–O11"], "free_energy_at_25_C_kJ_per_mol": {"ωB97M-V": -41.8, "PBE0-D3(BJ)": -47.6, "r²SCAN-D4": -50.9, "LC-ωPBE-D3(BJ)": -43.4, "ωB97M-V in C-PCM": -24.5}, "energy_without_thermal_terms_by_ωB97M-V_kJ_per_mol": -94.4, "centre": "Si6", "centre's_charge": 2.13, "centre's_neighbours": [{"atoms": "Si6–O5", "group": "O(S), which leaves", "length_ang": 1.612, "bond_order": 0.76, "charge": -0.97, "hydrogen_bonds_accepted": 0}, {"atoms": "Si6–F7", "group": "F", "length_ang": 1.578, "bond_order": 0.67, "charge": -0.56, "hydrogen_bonds_accepted": 0, "angle_from_the_leaving_atom": 113}, {"atoms": "Si6–F8", "group": "F", "length_ang": 1.577, "bond_order": 0.67, "charge": -0.56, "hydrogen_bonds_accepted": 0, "angle_from_the_leaving_atom": 109}, {"atoms": "Si6–F9", "group": "F", "length_ang": 1.583, "bond_order": 0.66, "charge": -0.56, "hydrogen_bonds_accepted": 0, "angle_from_the_leaving_atom": 112}, {"atoms": "Si6–O11", "group": "OH₂", "length_ang": 3.37, "bond_order": 0, "charge": -0.76, "hydrogen_bonds_accepted": 1, "angle_from_the_leaving_atom": 83}]}, {"point": "intermediate 1", "what": "an adduct", "molecules": "SiH₂SO₅F₃⁻ + H₃O⁺ + 2 H₂O", "free_energy_at_25_C_kJ_per_mol": {"ωB97M-V": -58.4, "PBE0-D3(BJ)": -59.9, "r²SCAN-D4": -62.6, "LC-ωPBE-D3(BJ)": -62.1, "ωB97M-V in C-PCM": -27.6}, "energy_without_thermal_terms_by_ωB97M-V_kJ_per_mol": -122.1, "centre": "Si6", "centre's_charge": 2.05, "centre's_neighbours": [{"atoms": "Si6–O5", "group": "O(S), which leaves", "length_ang": 1.66, "bond_order": 0.66, "charge": -0.97, "hydrogen_bonds_accepted": 0}, {"atoms": "Si6–F7", "group": "F", "length_ang": 1.616, "bond_order": 0.62, "charge": -0.59, "hydrogen_bonds_accepted": 0, "angle_from_the_leaving_atom": 118}, {"atoms": "Si6–F8", "group": "F", "length_ang": 1.649, "bond_order": 0.58, "charge": -0.62, "hydrogen_bonds_accepted": 0, "angle_from_the_leaving_atom": 97}, {"atoms": "Si6–F9", "group": "F", "length_ang": 1.616, "bond_order": 0.62, "charge": -0.59, "hydrogen_bonds_accepted": 0, "angle_from_the_leaving_atom": 119}, {"atoms": "Si6–O12", "group": "OH₂", "length_ang": 1.878, "bond_order": 0.41, "charge": -0.7, "hydrogen_bonds_accepted": 0, "angle_from_the_leaving_atom": 86}]}, {"point": "saddle 2", "what": "Between the two ends of its descents, H21 moves from O13 to O11.", "unstable_mode_per_cm": "278i", "that_mode_mostly_changes": ["O11–H21", "O13–H21"], "free_energy_at_25_C_kJ_per_mol": {"ωB97M-V": -43.2, "PBE0-D3(BJ)": -48.7, "r²SCAN-D4": -53.9, "LC-ωPBE-D3(BJ)": -49.8, "ωB97M-V in C-PCM": -13.4}, "energy_without_thermal_terms_by_ωB97M-V_kJ_per_mol": -101.7, "centre": "Si6", "centre's_charge": 2.03, "centre's_neighbours": [{"atoms": "Si6–O5", "group": "O(S), which leaves", "length_ang": 1.687, "bond_order": 0.62, "charge": -0.95, "hydrogen_bonds_accepted": 0}, {"atoms": "Si6–F7", "group": "F", "length_ang": 1.626, "bond_order": 0.63, "charge": -0.59, "hydrogen_bonds_accepted": 0, "angle_from_the_leaving_atom": 115}, {"atoms": "Si6–F8", "group": "F", "length_ang": 1.661, "bond_order": 0.55, "charge": -0.63, "hydrogen_bonds_accepted": 0, "angle_from_the_leaving_atom": 95}, {"atoms": "Si6–F9", "group": "F", "length_ang": 1.697, "bond_order": 0.51, "charge": -0.61, "hydrogen_bonds_accepted": 1, "angle_from_the_leaving_atom": 92}, {"atoms": "Si6–O13", "group": "OH₂", "length_ang": 1.717, "bond_order": 0.59, "charge": -0.75, "hydrogen_bonds_accepted": 0, "angle_from_the_leaving_atom": 115}], "other_changing_bonds": [{"atoms": "O11–H21", "length_ang": 1.283, "bond_order": 0.35}, {"atoms": "O13–H21", "length_ang": 1.145, "bond_order": 0.47}]}, {"point": "intermediate 2", "what": "an adduct", "molecules": "SiH₂SO₅F₃⁻ + H₃O⁺ + 2 H₂O", "free_energy_at_25_C_kJ_per_mol": {"ωB97M-V": -72.6, "PBE0-D3(BJ)": -74.8, "r²SCAN-D4": -76.8, "LC-ωPBE-D3(BJ)": -76.7, "ωB97M-V in C-PCM": -54.6}, "energy_without_thermal_terms_by_ωB97M-V_kJ_per_mol": -134.3, "centre": "Si6", "centre's_charge": 2.04, "centre's_neighbours": [{"atoms": "Si6–O5", "group": "O(S), which leaves", "length_ang": 1.841, "bond_order": 0.45, "charge": -0.94, "hydrogen_bonds_accepted": 0}, {"atoms": "Si6–F7", "group": "F", "length_ang": 1.668, "bond_order": 0.55, "charge": -0.63, "hydrogen_bonds_accepted": 0, "angle_from_the_leaving_atom": 177}, {"atoms": "Si6–F8", "group": "F", "length_ang": 1.62, "bond_order": 0.61, "charge": -0.59, "hydrogen_bonds_accepted": 0, "angle_from_the_leaving_atom": 88}, {"atoms": "Si6–F9", "group": "F", "length_ang": 1.62, "bond_order": 0.61, "charge": -0.59, "hydrogen_bonds_accepted": 0, "angle_from_the_leaving_atom": 90}, {"atoms": "Si6–O10", "group": "OH", "length_ang": 1.662, "bond_order": 0.69, "charge": -0.86, "hydrogen_bonds_accepted": 1, "angle_from_the_leaving_atom": 84}]}, {"point": "saddle 3", "what": "Between the two ends of its descents, Si6–O5 breaks.", "unstable_mode_per_cm": "120i", "that_mode_mostly_changes": ["O5–Si6"], "free_energy_at_25_C_kJ_per_mol": {"ωB97M-V": -56.7, "PBE0-D3(BJ)": -57.8, "r²SCAN-D4": -61.5, "LC-ωPBE-D3(BJ)": -57.3, "ωB97M-V in C-PCM": -36.2}, "energy_without_thermal_terms_by_ωB97M-V_kJ_per_mol": -117.0, "centre": "Si6", "centre's_charge": 2.05, "centre's_neighbours": [{"atoms": "Si6–O5", "group": "O(S), which leaves", "length_ang": 2.174, "bond_order": 0.26, "charge": -0.96, "hydrogen_bonds_accepted": 0}, {"atoms": "Si6–F7", "group": "F", "length_ang": 1.632, "bond_order": 0.58, "charge": -0.61, "hydrogen_bonds_accepted": 0, "angle_from_the_leaving_atom": 178}, {"atoms": "Si6–F8", "group": "F", "length_ang": 1.604, "bond_order": 0.62, "charge": -0.58, "hydrogen_bonds_accepted": 0, "angle_from_the_leaving_atom": 82}, {"atoms": "Si6–F9", "group": "F", "length_ang": 1.605, "bond_order": 0.62, "charge": -0.58, "hydrogen_bonds_accepted": 0, "angle_from_the_leaving_atom": 83}, {"atoms": "Si6–O10", "group": "OH", "length_ang": 1.611, "bond_order": 0.8, "charge": -0.92, "hydrogen_bonds_accepted": 0, "angle_from_the_leaving_atom": 84}]}, {"point": "the products' complex", "molecules": "HSO₄⁻ + SiHOF₃ + H₃O⁺ + 2 H₂O", "free_energy_at_25_C_kJ_per_mol": {"ωB97M-V": -70.2, "PBE0-D3(BJ)": -79.7, "r²SCAN-D4": -80.3, "LC-ωPBE-D3(BJ)": -74.6, "ωB97M-V in C-PCM": -47.9}, "energy_without_thermal_terms_by_ωB97M-V_kJ_per_mol": -126.2, "centre": "Si6", "centre's_charge": 2.14, "centre's_neighbours": [{"atoms": "Si6–O5", "group": "O(S), which leaves", "length_ang": 3.432, "bond_order": 0, "charge": -1.0, "hydrogen_bonds_accepted": 1}, {"atoms": "Si6–F7", "group": "F", "length_ang": 1.586, "bond_order": 0.66, "charge": -0.57, "hydrogen_bonds_accepted": 0}, {"atoms": "Si6–F8", "group": "F", "length_ang": 1.585, "bond_order": 0.66, "charge": -0.57, "hydrogen_bonds_accepted": 0}, {"atoms": "Si6–F9", "group": "F", "length_ang": 1.586, "bond_order": 0.66, "charge": -0.57, "hydrogen_bonds_accepted": 0}, {"atoms": "Si6–O13", "group": "OH", "length_ang": 1.595, "bond_order": 0.82, "charge": -0.91, "hydrogen_bonds_accepted": 1}]}], "barrier": {"at_25_C_kJ_per_mol": {"ωB97M-V": 15.9, "PBE0-D3(BJ)": 17.0, "r²SCAN-D4": 15.3, "LC-ωPBE-D3(BJ)": 19.4, "ωB97M-V in C-PCM": 25.7}, "range_over_the_methods_kJ_per_mol": 10.4, "that_range_as_percent_of_ωB97M-V's_barrier": 65, "by_ωB97M-V_it_runs": "from intermediate 2 to saddle 3", "its_parts_by_ωB97M-V_kJ_per_mol": {"energy_in_a_vacuum": 79.0, "the_continuum": -61.6, "zero_point_energy": -3.0, "thermal_enthalpy": -1.5, "minus_T_times_entropy": 3.0}, "the_same_rise_by_the_structures'_B3LYP-D4_kJ_per_mol": 15.3}, "rates": [{"celsius": 25, "barrier_by_ωB97M-V_kJ_per_mol": 15.9, "log10_of_the_rate_per_second_in_pure_water": {"ωB97M-V": 10.0, "PBE0-D3(BJ)": 9.8, "r²SCAN-D4": 10.1, "LC-ωPBE-D3(BJ)": 9.4, "ωB97M-V in C-PCM": 8.3}}, {"celsius": 80, "barrier_by_ωB97M-V_kJ_per_mol": 16.5, "log10_of_the_rate_per_second_in_pure_water": {"ωB97M-V": 10.4, "PBE0-D3(BJ)": 10.3, "r²SCAN-D4": 10.5, "LC-ωPBE-D3(BJ)": 9.9, "ωB97M-V in C-PCM": 8.8}}, {"celsius": 160, "barrier_by_ωB97M-V_kJ_per_mol": 17.9, "log10_of_the_rate_per_second_in_pure_water": {"ωB97M-V": 10.8, "PBE0-D3(BJ)": 10.7, "r²SCAN-D4": 10.9, "LC-ωPBE-D3(BJ)": 10.4, "ωB97M-V in C-PCM": 9.2}}], "other_minima": [{"point": "intermediate 3", "what": "an adduct", "molecules": "SiH₄SO₆F₃⁻ + H₃O⁺ + H₂O", "free_energy_at_25_C_kJ_per_mol": {"ωB97M-V": -65.3, "PBE0-D3(BJ)": -62.1, "r²SCAN-D4": -67.6, "LC-ωPBE-D3(BJ)": -71.2, "ωB97M-V in C-PCM": -34.9}, "energy_without_thermal_terms_by_ωB97M-V_kJ_per_mol": -135.8, "centre": "Si6", "centre's_charge": 1.97, "centre's_neighbours": [{"atoms": "Si6–O5", "group": "O(S), which leaves", "length_ang": 1.771, "bond_order": 0.52, "charge": -0.96, "hydrogen_bonds_accepted": 0}, {"atoms": "Si6–F7", "group": "F", "length_ang": 1.666, "bond_order": 0.54, "charge": -0.63, "hydrogen_bonds_accepted": 0, "angle_from_the_leaving_atom": 169}, {"atoms": "Si6–F8", "group": "F", "length_ang": 1.658, "bond_order": 0.56, "charge": -0.62, "hydrogen_bonds_accepted": 0, "angle_from_the_leaving_atom": 95}, {"atoms": "Si6–F9", "group": "F", "length_ang": 1.653, "bond_order": 0.56, "charge": -0.62, "hydrogen_bonds_accepted": 0, "angle_from_the_leaving_atom": 93}, {"atoms": "Si6–O11", "group": "OH₂", "length_ang": 1.877, "bond_order": 0.41, "charge": -0.68, "hydrogen_bonds_accepted": 0, "angle_from_the_leaving_atom": 84}, {"atoms": "Si6–O12", "group": "OH₂", "length_ang": 1.903, "bond_order": 0.39, "charge": -0.69, "hydrogen_bonds_accepted": 0, "angle_from_the_leaving_atom": 86}]}], "ways_into_side_wells": [{"from": "intermediate 1", "to": "intermediate 3", "point": "saddle 4", "what": "Between the two ends of its descents, Si6–O12 forms.", "unstable_mode_per_cm": "70i", "that_mode_mostly_changes": ["Si6–O12"], "free_energy_at_25_C_kJ_per_mol": {"ωB97M-V": -43.1, "PBE0-D3(BJ)": -46.8, "r²SCAN-D4": -50.6, "LC-ωPBE-D3(BJ)": -49.2, "ωB97M-V in C-PCM": -16.7}, "energy_without_thermal_terms_by_ωB97M-V_kJ_per_mol": -103.3, "centre": "Si6", "centre's_charge": 2.03, "centre's_neighbours": [{"atoms": "Si6–O5", "group": "O(S), which leaves", "length_ang": 1.699, "bond_order": 0.63, "charge": -0.95, "hydrogen_bonds_accepted": 0}, {"atoms": "Si6–F7", "group": "F", "length_ang": 1.632, "bond_order": 0.59, "charge": -0.6, "hydrogen_bonds_accepted": 0, "angle_from_the_leaving_atom": 144}, {"atoms": "Si6–F8", "group": "F", "length_ang": 1.651, "bond_order": 0.57, "charge": -0.62, "hydrogen_bonds_accepted": 0, "angle_from_the_leaving_atom": 89}, {"atoms": "Si6–F9", "group": "F", "length_ang": 1.616, "bond_order": 0.61, "charge": -0.6, "hydrogen_bonds_accepted": 0, "angle_from_the_leaving_atom": 107}, {"atoms": "Si6–O11", "group": "OH₂", "length_ang": 1.817, "bond_order": 0.47, "charge": -0.71, "hydrogen_bonds_accepted": 0, "angle_from_the_leaving_atom": 90}, {"atoms": "Si6–O12", "group": "OH₂", "length_ang": 3.023, "bond_order": 0.04, "charge": -0.68, "hydrogen_bonds_accepted": 1, "angle_from_the_leaving_atom": 73}]}], "net_reaction": {"about": "That bond's reaction with the neutral reagent, between separate molecules in the continuum with no explicit water, each at 1 mol/L but for water, which is pure. Against eight measured equilibria, ωB97M-V's net reactions are 28 kJ/mol (109%) too favourable for the four in which HF replaces a borate's OH, and 6 (47%) off on average for the rest.", "smiles": "O + O=S(=O)(O)O[Si](F)(F)F >> O=S(=O)(O)O + O[Si](F)(F)F", "free_energy_at_25_C_kJ_per_mol": {"ωB97M-V": -49.6, "PBE0-D3(BJ)": -49.8, "r²SCAN-D4": -49.1, "LC-ωPBE-D3(BJ)": -49.2, "CCSD(T)": -48.2, "ωB97M-V in C-PCM": -48.1}, "energy_without_thermal_terms_by_ωB97M-V_kJ_per_mol": -33.6}, "other_saddles_or_held_points": {"about": "These are the structures' own B3LYP-D4 energies, with no thermal terms, above the reactants' complex. None is on the paths above.", "list": [{"between": ["intermediate 3", "an adduct"], "is_a_saddle": true, "energy_kJ_per_mol": 6.9, "changing_bonds_ang": ["O–H 1.19", "O–H 1.23"]}, {"between": ["intermediate 3", "intermediate 2"], "is_a_saddle": true, "energy_kJ_per_mol": 14.9, "changing_bonds_ang": ["Si–O 2.47", "O–H 1.07", "O–H 1.42"]}, {"between": ["the products' complex", "intermediate 3"], "is_a_saddle": true, "energy_kJ_per_mol": 17.3, "changing_bonds_ang": ["O–H 1.02", "O–Si 2.41", "O–H 1.55"]}, {"between": ["intermediate 2", "an adduct"], "is_a_saddle": true, "energy_kJ_per_mol": 26.1, "changing_bonds_ang": ["Si–O 2.90", "O–H 1.39", "O–H 1.08"]}]}, "starts_in_the_search": 9877, "doubts": ["Some of these results are doubtful; see the notes after them."], "series": ["SiF₃ bound to a glass's dopant through O, in which what changes is the group that leaves", "SiF₃–OSO₂OH with each etchant"], "structures_ang": {"the separate cluster": ["O 1.394 1.017 0.937", "S 0.072 1.256 0.472", "O -0.309 2.484 -0.131", "O -0.877 0.892 1.655", "O -0.289 0.121 -0.589", "Si 0.321 -1.366 -0.879", "F 1.748 -1.266 -1.529", "F 0.421 -2.199 0.450", "F -0.664 -2.067 -1.879", "H -1.816 1.128 1.492"], "the reactants' complex": ["O 1.438 -1.220 -1.560", "S 1.450 0.219 -1.778", "O 2.242 0.971 -0.826", "O 1.627 0.613 -3.155", "O -0.090 0.689 -1.395", "Si -1.517 0.057 -1.803", "F -2.015 -1.128 -0.887", "F -2.624 1.177 -1.913", "F -1.412 -0.579 -3.256", "O 0.501 -2.437 0.755", "O -1.870 1.060 0.825", "O 2.058 0.963 1.933", "O -0.112 -0.364 2.114", "H 0.853 -2.078 -0.090", "H -0.262 -2.981 0.505", "H 1.977 1.882 2.235", "H -2.775 0.980 1.167", "H -1.660 2.006 0.887", "H 2.177 1.016 0.957", "H 0.754 0.196 2.090", "H -0.821 0.175 1.628", "H 0.079 -1.218 1.566"], "saddle 1": ["O 2.518 -1.033 -0.044", "S 1.760 -1.841 -0.991", "O 2.426 -2.045 -2.253", "O 1.124 -3.009 -0.420", "O 0.485 -0.831 -1.352", "Si -0.988 -1.226 -1.873", "F -1.933 -1.767 -0.731", "F -1.647 0.043 -2.537", "F -0.931 -2.358 -2.979", "O 0.501 2.457 0.068", "O -1.973 1.137 0.319", "O 1.320 0.565 1.668", "O -0.903 -0.481 2.163", "H 0.911 2.407 -0.811", "H 0.623 3.376 0.359", "H 1.061 1.346 1.074", "H -2.704 1.733 0.539", "H -1.195 1.718 0.180", "H 1.810 -0.076 1.073", "H 0.414 0.101 1.943", "H -1.232 -0.302 3.057", "H -1.446 0.086 1.549"], "intermediate 1": ["O 1.927 2.378 1.578", "S 1.712 0.946 1.596", "O 0.664 0.532 2.547", "O 2.916 0.145 1.694", "O 1.012 0.562 0.204", "Si 1.418 0.559 -1.405", "F 0.869 1.757 -2.339", "F 2.901 1.259 -1.233", "F 2.038 -0.786 -2.051", "O -0.550 -2.391 -0.117", "O -1.454 -0.567 1.536", "O -0.253 -0.246 -1.698", "O -2.207 1.043 -0.392", "H -0.632 -0.140 1.964", "H 0.280 -2.821 0.153", "H -1.151 -3.112 -0.368", "H -1.123 -1.346 0.980", "H -3.128 0.972 -0.695", "H -0.348 -1.128 -1.237", "H -1.020 0.294 -1.352", "H -1.816 0.100 0.864", "H -2.054 1.990 -0.229"], "saddle 2": ["O -1.163 2.162 -0.997", "S -0.063 2.408 -0.070", "O 0.426 3.767 -0.077", "O -0.375 1.912 1.284", "O 1.174 1.535 -0.549", "Si 1.346 -0.008 -1.209", "F 2.737 -0.276 -2.008", "F 0.596 0.365 -2.644", "F 2.106 -0.581 0.195", "O -0.476 -2.130 1.526", "O -2.162 -0.327 -1.512", "O 0.755 -0.063 2.447", "O 0.049 -1.087 -0.890", "H -1.437 -2.219 1.638", "H -0.095 -2.982 1.799", "H 0.179 -0.879 2.229", "H -2.381 -0.438 -2.452", "H -2.018 0.642 -1.370", "H 0.284 0.752 2.035", "H 1.554 -0.198 1.883", "H -1.000 -0.805 -1.251", "H -0.037 -1.547 -0.007"], "intermediate 2": ["O 1.848 2.540 -0.902", "S 1.241 1.563 -0.043", "O 2.318 0.445 0.152", "O 0.802 2.016 1.261", "O 0.063 0.870 -0.687", "Si -0.367 0.272 -2.374", "F -0.823 -0.300 -3.873", "F -0.867 1.772 -2.726", "F 1.198 -0.029 -2.663", "O -1.332 -0.811 -1.562", "O -1.232 -1.343 0.981", "O -1.553 0.831 2.244", "O 1.366 -1.611 1.468", "H -0.778 1.358 1.950", "H -1.850 -1.416 -2.116", "H -2.333 1.341 1.973", "H -1.296 -1.141 -0.012", "H -1.432 -0.457 1.491", "H 1.552 -1.571 2.422", "H 1.971 -0.346 0.688", "H -0.265 -1.543 1.170", "H 1.770 -2.440 1.158"], "saddle 3": ["O 1.220 2.900 -1.086", "S 0.840 1.811 -0.223", "O 2.147 0.945 -0.070", "O 0.430 2.223 1.128", "O -0.199 0.915 -0.769", "Si -0.583 -0.076 -2.666", "F -0.881 -0.776 -4.110", "F -1.314 1.317 -2.983", "F 1.013 -0.002 -2.817", "O -1.286 -1.188 -1.737", "O -1.090 -1.348 1.022", "O -1.512 0.845 2.134", "O 1.625 -1.379 1.038", "H -0.750 1.428 1.783", "H -1.240 -1.143 -0.754", "H -1.419 0.781 3.102", "H -0.109 -1.482 1.092", "H -1.380 -0.121 1.715", "H 2.036 -1.483 1.913", "H 1.963 0.057 0.383", "H -1.511 -2.132 1.409", "H 1.999 -2.093 0.494"], "the products' complex": ["O 3.613 -0.123 0.390", "S 2.208 0.041 0.097", "O 1.641 -1.040 -0.735", "O 2.142 1.352 -0.799", "O 1.380 0.281 1.282", "Si -0.822 -2.340 1.527", "F -1.891 -3.509 1.593", "F 0.536 -2.907 2.116", "F -1.345 -1.230 2.532", "O -0.911 1.765 1.258", "O -1.787 0.561 -0.742", "O 0.016 1.433 -2.419", "O -0.681 -1.818 0.026", "H 1.327 1.377 -1.385", "H -0.057 1.278 1.366", "H -1.416 1.599 2.070", "H -1.493 1.095 0.129", "H -1.156 0.879 -1.468", "H 0.157 0.890 -3.214", "H -0.160 2.332 -2.744", "H -1.537 -0.381 -0.557", "H 0.236 -1.539 -0.321"], "intermediate 3": ["O -2.308 -0.816 0.154", "S -1.760 -0.108 1.325", "O -1.115 -1.047 2.270", "O -2.724 0.738 1.995", "O -0.579 0.757 0.799", "Si -0.390 1.832 -0.595", "F -0.030 2.601 -2.028", "F -1.973 2.327 -0.595", "F 0.151 3.079 0.346", "O 1.677 -1.482 -0.610", "O 1.353 1.140 -0.630", "O -0.874 0.335 -1.665", "O 1.070 -2.182 1.799", "H 1.479 0.142 -0.638", "H 2.563 -1.757 -0.902", "H 1.055 -1.895 -1.235", "H 1.921 1.510 -1.328", "H 0.157 -1.701 1.988", "H -1.518 -0.263 -1.181", "H -1.251 0.554 -2.535", "H 1.361 -1.936 0.849", "H 1.735 -1.826 2.418"], "saddle 4": ["O -2.004 -0.481 1.811", "S -0.988 0.288 2.530", "O 0.254 -0.477 2.726", "O -1.473 0.919 3.736", "O -0.614 1.486 1.558", "Si 0.418 1.872 0.264", "F 0.732 1.594 -1.313", "F -0.613 3.096 -0.143", "F 1.603 2.800 0.853", "O 1.954 -1.327 -1.371", "O 1.338 0.333 0.557", "O -1.735 0.043 -0.811", "O -0.533 -1.673 -2.101", "H 1.604 -0.288 -0.191", "H 2.414 -2.125 -1.059", "H 2.520 -0.951 -2.068", "H 1.128 -0.174 1.396", "H 0.446 -1.594 -1.849", "H -1.996 -0.233 0.103", "H -2.528 0.402 -1.240", "H -1.095 -0.945 -1.529", "H -0.831 -2.567 -1.856"]}, "notes_on_the_results": {"doubts": ["By ωB97M-V, the way into intermediate 3 is within 4 kJ/mol of the highest top still to be crossed, so it's uncertain whether that minimum is reached. With it the barrier is 22 kJ/mol."]}, "run_times": ["search by a learned potential (OrbMol-v2) plus a model of solvation, 3 runs (12 to 22 atoms): 147 to 1,496 s each on 16 vCPUs (AMD EPYC).", "convergence of saddles, with the descents to their ends, by B3LYP-D4 in C-PCM water, in PySCF, 11 runs (22 atoms): 261 to 1,332 s each on 8 vCPUs (AMD EPYC, Intel Xeon).", "relaxation of the lowest candidates by B3LYP-D4 in C-PCM water, in PySCF, 6 runs (22 atoms): 132 to 486 s each on 8 vCPUs (AMD EPYC, Intel Xeon).", "vibrations by B3LYP-D4 in C-PCM water, in PySCF, 9 runs (22 atoms): 516 to 990 s each on 16 vCPUs (AMD EPYC).", "def2-TZVPD single points in PySCF, in four functionals in SMD water, and in ωB97M-V also in C-PCM and a vacuum, 19 runs (3 to 22 atoms): 18 to 1,009 s each on 4 vCPUs (AMD EPYC, Intel Xeon).", "search by a learned potential (OrbMol-v2) plus a model of solvation, 4 runs (3 to 10 atoms): 10 to 242 s each on 4 vCPUs (AMD EPYC).", "relaxation of the lowest candidates by B3LYP-D4 in C-PCM water, in PySCF, 5 runs (3 to 12 atoms): 16 to 310 s each on 4 vCPUs (AMD EPYC, Intel Xeon).", "vibrations by B3LYP-D4 in C-PCM water, in PySCF, 5 runs (3 to 12 atoms): 7 to 235 s each on 4 vCPUs (AMD EPYC, Intel Xeon)."]}